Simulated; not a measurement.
{"formula": "Ge(SO4)2", "space_group": "R3", "property": "refractive index and optical absorption", "method": {"name": "r²SCAN by independent particles, moved to HSE06's gap, without excitons, local fields, phonons or spin–orbit coupling", "program": "dft", "known_error": "In our tests on 54 crystals with direct gaps over 1.2 eV, it missed the refractive index measured below the gap by 3% on average, while Abbe numbers were about a quarter too high, and absorption near the edge was often only half the measured."}, "notes": ["The remaining notes are on the crystal's structure and ground state.", "The gap in r²SCAN is typically 20 to 30% too narrow, by our tests."], "values": {"refractive_index_at_long_wavelengths": 1.66, "electronic_permittivity": 2.77, "refractive_index_at_589_nm": 1.68, "refractive_index_at_589_nm_by_polarisation": {"across c": 1.69, "along c": 1.67}, "birefringence_at_long_wavelengths": 0.019, "birefringence_at_589_nm": 0.02, "abbe_number": 61, "onset_of_direct_absorption_at_1_per_μm_eV": 5.46, "onset_above_band_gap_eV": 0.45, "onset_of_direct_absorption_at_10_per_μm_eV": 6.56, "direct_absorption_at_589_nm_per_μm": 0, "efficiency_of_an_ideal_solar_cell_0.5_μm_thick_by_direct_absorption_percent": 0.0}, "structure": {"cell": {"a": 7.937, "c": 21.949}, "sites": [["Ge", "3a", 0, 0, 0], ["Ge", "3a", 0, 0, 0.2032], ["Ge", "3a", 0, 0, 0.4934], ["S", "9b", 0.0089, 0.2853, 0.1001], ["S", "9b", 0.0434, 0.6689, 0.2652], ["O", "9b", 0.03, 0.1953, 0.4372], ["O", "9b", 0.0438, 0.8257, 0.5406], ["O", "9b", 0.0696, 0.2168, 0.1552], ["O", "9b", 0.0796, 0.5247, 0.4298], ["O", "9b", 0.0885, 0.2293, 0.0456], ["O", "9b", 0.1736, 0.7309, 0.9149], ["O", "9b", 0.1884, 0.7701, 0.3095], ["O", "9b", 0.197, 0.7471, 0.6156]], "relaxed_in": "r²SCAN", "starting_structure": "a guess, made by putting other elements into another crystal's structure, and relaxing or resizing it with learned potentials"}, "ground_state": {"method": "r²SCAN", "program": "dft", "energy_above_hull_meV_per_atom": 24, "magnetic_order": "none"}, "notes_on_the_results": {"notes": ["Every transition is moved up by 1.23 eV, which makes the least direct gap 5.02 eV, as in HSE06. That is also its band gap, to within 0.02 eV.", "The transition across r²SCAN's least direct gap, at Γ, is weak: its Kane energy 2|p|²/m is 0.04 eV, as a mean over polarisations (0.06 across c and 0.00 along c). That is summed over the 2 transitions within about 0.03 eV of the lowest. The first transition at that point whose mean Kane energy is 1 eV or more lies 1.80 eV higher.", "Direct absorption that is under 1 per μm, but can still matter in a thick piece, begins at the least direct gap of 5.02 eV.", "Some polarisation reaches 1 per μm at 5.41 eV, and at 5.57 eV all of them do, a spread of 0.17 eV. By axis, it is first reached at 5.41 eV across c and 5.57 eV along c.", "Up to 12 eV, the mean ε₂, smoothed by 0.1 eV, has peaks of 1.1 at 7.7 eV and 3.8 at 11.7 eV.", "The onsets share the error of HSE06's gap. In our tests on crystals other than halides to which it gave 4 to 6 eV, HSE06 missed 14 measured band gaps by 0.4 eV on average, nearly always too narrow, and 28 edges of absorption by as much, either way.", "The remaining notes are on the crystal's structure and ground state.", "The crystal lies 24 meV per atom above another structure of this formula, one from our own calculations in space group P-3, whose strongest bonds, judged by their lengths, form layers."]}, "run_times": {"this_property": ["HSE06 single point with band energies (33 atoms, 16 k-points, bands at 3 k-points): 48 s on 16 vCPUs (AMD EPYC).", "r²SCAN single point with independent-particle optics (33 atoms, 50 k-points, 201 bands, k·p interpolation between the k-points): 74 s on 4 vCPUs (AMD EPYC).", "r²SCAN single point with independent-particle optics (33 atoms, 50 k-points, 1 k-point for the optics, 54 empty bands): 15 s on 16 vCPUs (AMD EPYC).", "Together these used 22 vCPU-minutes."]}}